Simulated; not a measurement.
{"step": "Ir(cod)(Cp)* → Ir(Cp)* + cod*", "covered_by": "O*, 14 in the cell, or 7.7 a nm²", "abbreviations": {"cod": "1,5-cyclooctadiene, C8H12", "Cp": "cyclopentadienyl, C5H5"}, "face": "Ir(211)", "about": "Part of a network of reactions for the thermal atomic layer deposition of Ir on itself. The slab was cut from the crystal at rev-vdW-DF2's lattice (a = 3.859 Å), and is 8.5 Å thick, with its lowest 50% of atoms held. It has (111) terraces three atoms wide, between (100) steps. In rev-vdW-DF2's tests of this slab with Cl, CO and an adatom, a finer k-mesh than the energies' moved an energy of adsorption by up to 0.008 eV (0.4%), a wider cell (where the site was the same) by 0.009 eV (0.5%), and more held layers by 0.02 eV (1.2%), where the percentages are of those energies' mean size.", "method": "Plane-wave PAW DFT in our DFT code. rev-vdW-DF2 made the structures and vibrations, from starts that learned potentials proposed, and r²SCAN+rVV10, optB88-vdW and RPBE are single points on those structures. optB88-vdW is close kin to rev-vdW-DF2, so their agreement shows little. RPBE has no dispersion, so it binds large fragments too weakly, to the slab and to each other. A star marks what is adsorbed. Energies are electronic, with no zero-point energy unless they say so. PET-MAD ran with D3 dispersion. The slab is Ir120, with its lowest 60 atoms held, in a cell of 1.82 nm² by 30 Å, with a dipole correction. Its k-mesh is 2×2 shifted for structures and 2×2 shifted for energies, which are extrapolated from a Gaussian smearing of 0.2 eV. Each energy had a search for lower electronic states. rev-vdW-DF2's also tested for a magnet, and the other methods have spin only where it found one. In a bond or a structure the slab's atoms are marked (s) and the layer's (l), and z is from the slab's highest atom under the layer alone. Atoms count as bonded within 1.22 times the sum of their covalent radii plus 0.1 Å, and hollows of different stacking aren't told apart. Wavenumbers are with the slab held still, so by the reduced mass the stretch of a bond to one of its atoms is too low, by up to about half where that atom is much the lighter. The layer is held still too, so the stretch of a heavy atom's bond to one of its light atoms can be several times too low. The layer's copies are spectators, and whatever the equation names is added to them. Every structure has that same count, which stay whole on the slab but are arranged anew, and its energy is taken against the layer alone, as its own search arranged it, which needn't be the lowest way. What is added can squeeze the spectators into the rest of a small cell, which can cost more than on a wide face at this coverage. Only a metal atom that is added, bare or in a complex, may bond to spectators, and not if one of its ligands is their like. Any other bond to one counts as another species, and so as another step. Whether such a layer would form, or last at a process's temperature, isn't tested here. Each reactant and product is at its lowest found, in a cell of its own with the whole layer. But Ir(cod)(Cp)* was sought by landing the free molecule, so a lower form may lie behind a barrier. A path may pass through such a form, and the values still count from the given one.", "the_layer_alone_in_rev-vdW-DF2": {"copies_by_their_bonds": {"O to 2 Ir": 10, "O to 3 Ir": 4}}, "search": "The learned potential PET-MAD began 32 scans, tried tops in 64 further arrangements of the spectators, and refined the lowest. DFT tried 2 of its lowest paths, and a lower one may exist. Moves between sites, of the spectators too, are taken to be faster than the step.", "known_errors": ["Against 15 barriers of small molecules on Ru, Rh, Ir and NiAl, derived from measurements (three are those of functionals that match molecular beams, one of them RPBE), the mean absolute error was 0.41 eV (46% of the mean size) in rev-vdW-DF2, 0.50 (55%) in r²SCAN+rVV10, 0.35 (39%) in optB88-vdW and 0.16 (18%) in RPBE. On average rev-vdW-DF2 put the 7 from the gas 0.56 eV (77%) too low, the 5 splittings on the surface 0.29 eV (31%) too low and the 3 recombinations 0.28 eV (22%) too high. In rev-vdW-DF2, 29 differences between them of over 0.2 eV (0.87 on average) were 58% off, and 86% had the right sign. So rev-vdW-DF2 missed our pass mark (0.2 eV and 25%, with differences under 50% off and 85% right in sign). RPBE met it. Trends between faces are barely tested. No measured case had a halogen, a precursor or a large ligand, or was on Mo or a silicide.", "In all 26 whole reactions that were checked against tabulated enthalpies (of metal halides, carbonyls and RuO₄), all four methods put the way from the gaseous precursor to the film too far uphill, by a mean 1.6 to 1.9 eV a molecule (47% to 57% of the mean size). Their spread doesn't show this error, and how it's shared among the steps is unknown.", "That check is of clean faces. Among spectators only two values were checked, water's binding among O on Ru and CO's barrier to burning among O on Rh (with 0.44 of a layer, against the measured 0.5), and the mean absolute error was 0.18 eV (20% of the mean size) in rev-vdW-DF2, 0.33 (37%) in r²SCAN+rVV10, 0.18 (21%) in optB88-vdW and 0.27 (30%) in RPBE. These are too few for a pass.", "A lower arrangement may exist. A fragment that is no step's reactant has seldom had such a start.", "Of 161 random states and tops on covered faces, a search twice as long from another seed found one lower by over 0.1 eV for 29 (18%), by 1.12 eV at most, and only a higher one for 25. It found one for 1 of the 2 that had none.", "In 14 random cases with no spin in the narrower cells, VASP's r²SCAN+rVV10 gave the saddles' heights over their two ends within 0.008 eV of this program's on average (1.0% of their mean size), and 0.04 eV at worst."], "outcome": "The top is a saddle that was converged on DFT's forces, with a negative curvature along its mode. DFT relaxations from its two sides gave the structures before and after it. Those could stop at 0.05 eV/Å, so either may be a shelf and no true minimum.", "top_above_the_reactants_eV": {"covered": {"rev-vdW-DF2": 1.73, "r²SCAN+rVV10": 1.64, "optB88-vdW": 1.55, "RPBE": 1.86, "range": "0.31 eV, 18% of their mean size (0.18 eV without RPBE)"}, "clean": {"rev-vdW-DF2": 0.48, "r²SCAN+rVV10": 0.44, "optB88-vdW": 0.54, "RPBE": 0.25}}, "top_above_the_free_molecule_eV": {"covered": {"rev-vdW-DF2": -0.24, "r²SCAN+rVV10": -0.71, "optB88-vdW": -0.64, "RPBE": 1.74, "range": "2.45 eV, 294% of their mean size (0.47 eV without RPBE)", "signs": "differ, but only by RPBE's"}, "clean": {"rev-vdW-DF2": -3.76, "r²SCAN+rVV10": -4.5, "optB88-vdW": -3.51, "RPBE": -0.61}}, "rise_of_the_top_from_the_clean_face_eV": {"rev-vdW-DF2": 3.52, "r²SCAN+rVV10": 3.79, "optB88-vdW": 2.87, "RPBE": 2.35, "range": "1.44 eV, 46% of their mean size (0.92 eV without RPBE)", "signs": "agree"}, "rates": {"about": "By transition-state theory, at kT/h over the highest in free energy of the top and the two sides, with no tunnelling, diffusion or count of equivalent paths. Where two fragments meet, a constant is per site, and is to be multiplied by both coverages. The adsorbate's atoms vibrate harmonically on a rigid slab, with imaginary modes and those under 50 cm⁻¹ raised to that, which understates the entropy of what is loosely bound. They leave out the layer's own vibrations and the entropy of its arrangements. The products apart have no energy here, so no rise to them is counted.", "°C": [200, 300, 400], "forward": {"rev-vdW-DF2_zero_point_change_to_the_top_eV": -0.01, "rev-vdW-DF2_prefactor_over_the_top_at_300_°C_per_s": "5.0e+13", "log10_rate_constant_per_s": {"rev-vdW-DF2": [-4.7, -1.4, 0.9], "r²SCAN+rVV10": [-3.8, -0.6, 1.6], "optB88-vdW": [-2.8, 0.2, 2.2], "RPBE": [-6.1, -2.6, -0.1], "range": [3.3, 2.8, 2.3], "range_without_RPBE": [1.9, 1.6, 1.3]}}, "from_the_gas": {"about": "Of an ideal gas that is trapped at every collision, and then either leaves or takes this step, on 15 sites a nm². It assumes a free way to where the path begins, which may be a ready hole in the layer, so the real chance may be orders of magnitude lower.", "collisions_per_site_and_s_at_10_Pa": [4200.0, 3800.0, 3500.0], "log10_chance_per_collision_if_the_way_in_is_free": {"rev-vdW-DF2": [-2.7, -2.9, -3.0], "r²SCAN+rVV10": [0.0, 0.0, -0.1], "optB88-vdW": [0.0, -0.1, -0.3], "RPBE": [-23.8, -20.3, -17.8], "range": [23.8, 20.3, 17.7], "range_without_RPBE": [2.7, 2.9, 2.9]}}}, "in_rev-vdW-DF2": {"apart": {"Ir(cod)(Cp)*": "C to 1 Ir"}, "along_the_path": {"before": {"eV_against_the_top_on_the_structures_mesh": -0.09, "parting_Ir1–C2_Å": 2.33, "bonded": "Ir to 1 Ir; Ir to a spectator's O"}, "top": {"eV_against_the_top_on_the_structures_mesh": 0.0, "parting_Ir1–C2_Å": 2.89, "bonded": "Ir to 1 Ir; Ir to a spectator's O"}, "after": {"eV_against_the_top_on_the_structures_mesh": -1.44, "parting_Ir1–C2_Å": 5.06, "bonded": "Ir to 3 Ir; Ir to a spectator's O"}}, "at_the_top": {"bonds_to_the_slab_Å": {"Ir1–Ir(s)": [2.82]}, "own_bonds_Å": {"C2–C4": 1.36, "C4–C6": 1.51, "C6–C9": 1.54, "C9–C12": 1.5, "C12–C14": 1.34, "C14–C16": 1.5, "C2–C19": 1.5, "C16–C19": 1.53, "Ir1–C22": 2.16, "Ir1–C24": 2.15, "C22–C24": 1.44, "Ir1–C26": 2.18, "C24–C26": 1.43, "Ir1–C28": 2.21, "C26–C28": 1.45, "Ir1–C30": 2.19, "C22–C30": 1.45, "C28–C30": 1.42}, "bader_charge_e": 1.16, "bader_charges_e": {"Ir1": 0.7, "C2": -0.06, "C4": -0.03, "C6": 0.05, "C9": 0.05, "C12": -0.03, "C14": -0.05, "C16": 0.06, "C19": 0.05, "C22": -0.06, "C24": -0.04, "C26": -0.07, "C28": -0.08, "C30": -0.05}, "work_function_eV": {"the_layer_alone": 6.82, "with_it": 4.91}, "wavenumbers_cm-1": "55i 31 41 49 56 64 81 89 96 111 139 154 177 236 262 264 310 348 357 365 387 463 511 541 543 644 661 714 725 782 797 803 813 832 840 849 866 878 901 906 908 960 972 982 989 990 998 1009 1036 1048 1059 1092 1100 1146 1176 1201 1229 1236 1261 1266 1305 1305 1327 1342 1346 1352 1383 1389 1392 1402 1408 1409 1429 1464 1584 1670 2890 2891 2915 2938 2952 2957 2986 3009 3039 3051 3062 3070 3075 3134 3138 3147 3160", "to_the_nearest_spectators_Å": ["Ir1–O(l) 1.96", "H13–O(l) 2.25", "H31–O(l) 2.52"], "structure_Å": "Ir1 0.00 0.00 2.46; C2 1.71 -0.46 4.74; H3 0.84 -1.06 5.00; C4 2.51 -1.01 3.79; H5 2.15 -1.95 3.36; C6 3.93 -0.66 3.40; H7 4.31 -1.48 2.78; H8 4.54 -0.66 4.32; C9 4.20 0.64 2.61; H10 5.30 0.73 2.50; H11 3.83 0.50 1.59; C12 3.65 1.95 3.11; H13 3.57 2.71 2.32; C14 3.27 2.32 4.34; H15 2.87 3.33 4.45; C16 3.26 1.47 5.58; H17 3.33 2.13 6.46; H18 4.13 0.80 5.63; C19 1.96 0.66 5.72; H20 1.11 1.36 5.69; H21 1.92 0.20 6.72; C22 -2.10 0.30 2.07; H23 -2.56 0.65 1.14; C24 -1.68 1.15 3.16; H25 -1.68 2.23 3.16; C26 -1.25 0.29 4.22; H27 -0.87 0.61 5.18; C28 -1.40 -1.08 3.78; H29 -1.13 -1.97 4.35; C30 -1.91 -1.08 2.46; H31 -2.13 -1.95 1.85; Ir(s) 1.31 -0.31 -0.02; O(l) 1.36 1.06 1.52; O(l) 4.17 3.01 0.18; O(l) -1.31 -3.70 0.24"}}, "notes": ["Ir(cod)(Cp)* is bound differently on the clean face (Ir to 5 Ir; C to 1 Ir (×5)), so the two faces' values are of unlike states.", "On the clean face, the Ir–C distance is already 2.70 Å in the minimum before the saddle, which is past what counts as a bond.", "The two faces' tops are bound in unlike ways, so their difference includes a change of path."], "doubts": ["The barrier to getting through the layer from the gas has no estimate here, and may be what limits this step.", "Some of these results are doubtful; see the notes after them."], "notes_on_the_results": {"doubts": ["Ir(cod)(Cp)* on the clean face has a ring that lies on the slab, and holds its Ir by only one carbon, so it's well on the way to splitting."]}, "run_times": ["a search for a fragment's layers with the learned potential PET-MAD (158 atoms): 4,424 s on 16 vCPUs (AMD EPYC).", "anneals by molecular dynamics, and relaxations with a learned potential, and not DFT (134 atoms): 85 s on one shared H100.", "relaxations with a learned potential, and not DFT (134 atoms): 1 s on one shared H100.", "rev-vdW-DF2 relaxation of a slab in our DFT code, 4 runs (134 atoms): 183 to 268 s each on 16 vCPUs (AMD EPYC, Intel Xeon).", "rev-vdW-DF2 single point on a slab in our DFT code, with a search for lower electronic states, 3 runs (134 atoms): 190 to 1,810 s each on 16 vCPUs (AMD EPYC, Intel Xeon).", "a search for a fragment's poses with the learned potential PET-MAD (151 atoms): 768 s on 16 vCPUs (AMD EPYC).", "a search for a step's saddles with the learned potential PET-MAD, 2 runs (151 to 165 atoms): 7,388 to 7,582 s each on 16 vCPUs (Intel Xeon).", "a search for a fragment's poses among spectators with the learned potential PET-MAD (165 atoms): 1,190 s on 16 vCPUs (Intel Xeon).", "rev-vdW-DF2 search for a saddle and its ends in our DFT code, with the learned potential PET-MAD choosing the steps (165 atoms): 13,241 s on 16 vCPUs (AMD EPYC).", "r²SCAN+rVV10 single point on a slab in our DFT code, with a search for lower electronic states, 2 runs (134 to 165 atoms): 558 to 593 s each on 16 vCPUs (Intel Xeon).", "optB88-vdW single point on a slab in our DFT code, with a search for lower electronic states, 2 runs (134 to 165 atoms): 167 to 206 s each on 16 vCPUs (AMD EPYC, Intel Xeon).", "RPBE single point on a slab in our DFT code, with a search for lower electronic states, 2 runs (134 to 165 atoms): 75 to 120 s each on 16 vCPUs (AMD EPYC, Intel Xeon).", "a run of our DFT code that needed more memory (165 atoms): 592 s on 16 vCPUs (AMD EPYC).", "rev-vdW-DF2 single point on a slab in our DFT code, with a search for lower electronic states (165 atoms): 525 s on 32 vCPUs (AMD EPYC).", "rev-vdW-DF2 force constants of an adsorbate by finite differences in our DFT code, 6 runs (165 atoms): 1,598 to 5,008 s each on 16 vCPUs (AMD EPYC, Intel Xeon)."]}